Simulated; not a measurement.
{"formula": "Ac4Ni3FeO12", "space_group": "P-1", "property": "plasma frequency and Fermi velocity", "method": {"name": "r²SCAN+U (U = 2.4 eV on Ni and 2.5 eV on Fe)", "program": "The DFT code and BoltzTraP2 26.3.1", "known_error": "In our tests on 28 metals, its plasma frequencies missed the measured ones by 13% in the median and were mostly too high, most of all in the magnets Fe and FeSn, at 1.7 and 2.6 times the measured."}, "notes": ["BoltzTraP2 interpolated the bands from 9250 irreducible k-points. The sums over the Fermi surface are at 300 K, without spin–orbit coupling. The plasma frequency is Drude's, unscreened. All electrons are taken to have one mean free path λ, which isn't calculated. Correlations that make electrons heavier are left out.", "These figures depend on the U, and this method can leave a real Mott insulator metallic.", "These are the figures of the magnetic order that is given, and can change much with that order.", "The remaining notes are on the crystal's structure and ground state.", "r²SCAN+U can choose the wrong magnetic order, or give one to a crystal that really has none."], "caution": "The crystal's structure or ground state is in some doubt; see the notes after the results.", "structure": {"cell": {"a": 5.545, "b": 5.547, "c": 7.857, "alpha": 90, "beta": 89.93, "gamma": 90}, "sites": [["Ni", "1a", 0, 0, 0], ["Ni", "1b", 0, 0, 0.5], ["Ni", "1e", 0.5, 0.5, 0], ["Fe", "1h", 0.5, 0.5, 0.5], ["Ac", "2i", 0, 0.4998, 0.2455], ["Ac", "2i", 0.5, 0.0001, 0.7545], ["O", "2i", -0.0001, 0.9913, 0.7516], ["O", "2i", 0.2415, 0.2587, 0.9959], ["O", "2i", 0.2416, 0.7353, 0.496], ["O", "2i", 0.2647, 0.2416, 0.5041], ["O", "2i", 0.2588, 0.7585, 0.004], ["O", "2i", 0.5, 0.5078, 0.7487]], "relaxed_in": "r²SCAN+U (U = 2.4 eV on Ni and 2.5 eV on Fe)", "starting_structure": "a guess, made by putting other elements into another crystal's structure, and relaxing or resizing it with learned potentials"}, "values": {"plasma_frequency_eV": 2.56, "rms_fermi_velocity_1e5_m_per_s": 5.55, "resistivity_times_mean_free_path_1e-16_ohm_m2": 44.0, "lowest_plasma_frequency_eV": 2.1, "highest_plasma_frequency_eV": 2.76, "resistivity_times_mean_free_path_along_best_axis_1e-16_ohm_m2": 39.7, "resistivity_times_mean_free_path_along_worst_axis_1e-16_ohm_m2": 55.6, "spin_polarisation_of_current_percent": 100}, "ground_state": {"method": "r²SCAN+U", "program": "dft", "energy_above_hull_meV_per_atom": 0, "magnetic_order": "ferromagnetic"}, "notes_on_the_results": {"notes": ["The plasma frequency is 2.10 eV along c and 2.76 across that direction, with a root mean square of 2.56.", "The resistivity times λ is 39.7 × 10⁻¹⁶ Ω m² along a, 40.0 along b and 55.6 along c, with a harmonic mean of 44.0.", "The mean plasma frequency is 2.56 eV for the majority spin and 0.00 eV for the minority spin, which add in squares. In these sums the two spins have 0.10 and 0.00 states per eV and atom. With one relaxation time, the current's spin polarisation is 100%, in favour of the majority spin.", "The remaining notes are on the crystal's structure and ground state.", "The crystal's structure is within 0.1 Å of space group P4/m.", "The crystal comes out as a metal with its U, which suits insulators: a U favours moments, and an order of charges or orbitals that would open a gap can be missed."]}, "run_times": {"this_property": ["r²SCAN+U single point with band energies, 39 runs (20 atoms, 512 k-points, spin-polarised): from 3.4 min (bands at 385 k-points) to 14 min (bands at 320 k-points) on 16 vCPUs, summing to 3.7 h.", "BoltzTraP2, band interpolation and Boltzmann transport, 3 runs (20 atoms, 8 bands): from 3 s (148 irreducible k-points) to 7 s (1,156 irreducible k-points) on 4 vCPUs (AMD EPYC), summing to 13 s.", "BoltzTraP2, band interpolation and Boltzmann transport, 2 runs (20 atoms, 8 bands): 22 s (3,266 irreducible k-points) and 3.4 min (9,250 irreducible k-points) on 32 vCPUs.", "Together these used 62 vCPU-hours."]}}